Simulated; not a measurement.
{"formula": "Na3LaPu2Te6", "space_group": "C2/m", "property": "relaxed structure and formation energy", "method": {"name": "r²SCAN+rVV10", "program": "dft", "known_error": "On compounds of Pa to Cm in our tests, with or without rVV10, it missed over 50 measured formation enthalpies by 0.07 to 0.08 eV per atom and 147 volumes by 2.2% on average."}, "notes": ["A learned potential took the relaxation's first steps, and DFT finished it. No distortion of lower symmetry was looked for, except any that an order of spins or orbitals brings, so the crystal may be unstable against one.", "The values with spin–orbit coupling rest on a further run, with no atom moved and the spins started along c. All the others leave it out. With Pa to Cm we haven't tested the coupling's effect on the formation energy against measurement, and it can differ much between functionals and between programs.", "The hull is built from a list of measured and predicted phases of these elements, in the same method. Most of those were relaxed by a learned potential and then loosely by DFT, which in a few left the potential's cell as it was.", "In our tests the cohesive energies of Th to Cm missed by up to 1 eV per atom.", "The density takes Pu's mass number as 244.", "A label such as Na1 counts that element's sites, in the structure's order.", "The formation energy is relative to bcc Na, double hcp La, distorted δ-Pu (not its usual form, antiferromagnetic in r²SCAN+rVV10, unlike the real metal) and trigonal Te.", "Our list of phases has no other structure of this formula, so none was compared.", "A partly filled 5f shell has several states in r²SCAN, and a calculation can end in one that is up to 0.1 eV per atom above the lowest, with another gap and another ranking of the magnetic orders.", "The moments on plutonium are the spins alone, without the orbital moment, which opposes the spin and is usually as large or larger. The real moments on plutonium, and their order, may be quite different, or they may vanish. With five 5f electrons plutonium's real moment is about 1 μB at most, and with six it is zero, so a larger spin here doesn't mean a larger real moment.", "Plutonium has no stable isotope, so this crystal is radioactive.", "r²SCAN+rVV10 can choose the wrong magnetic order, or give one to a crystal that really has none."], "caution": "Some of these results are doubtful; see the notes after them.", "values": {"formation_energy_eV_per_atom": -1.459, "energy_above_hull_meV_per_atom": 0, "cohesive_energy_eV_per_atom": 3.96, "band_gap_eV": 0.39, "gap_is_direct": true, "least_direct_gap_eV": 0.39, "density_g_per_cm3": 6.13, "volume_Å3_per_atom": 33.02, "magnetic_order": "ferromagnetic", "kind_of_order_is_decided_in_this_method": false, "net_moment_μB_per_formula_unit": 10.0, "formation_energy_with_spin_orbit_eV_per_atom": -1.439, "band_gap_with_spin_orbit_eV": 0.36, "dimensions_of_bonding": 3, "is_polar": false, "nearest_neighbours_Å": {"Pu–Te": 3.15, "La–Te": 3.21, "Na–Te": 3.21}, "neighbours": {"Na1": "6 Te (2 at 3.21 and 4 at 3.26 Å) [NaTe₆ octahedron]", "Na2": "6 Te (2 at 3.22, 2 at 3.25 and 2 at 3.26 Å) [NaTe₆ octahedron]", "La": "6 Te (4 at 3.21 and 2 at 3.22 Å) [LaTe₆ octahedron]", "Pu": "6 Te (4 at 3.15 and 2 at 3.16 Å) [PuTe₆ octahedron]", "Te1": "2 Pu at 3.15 Å, 3 Na (1 at 3.21 and 2 at 3.25 Å) and 1 La at 3.22 Å", "Te2": "2 Pu at 3.15 and 3.16 Å, 1 La at 3.21 Å and 3 Na (1 at 3.22 and 2 at 3.26 Å)"}, "lowest_mixture_of_other_formulas": [{"formula": "NaPuTe2", "space_group": "R-3m", "share_of_atoms": 0.667, "formation_energy_eV_per_atom": -1.364, "structure_is_from": "Alexandria"}, {"formula": "NaLaTe2", "space_group": "R-3m", "share_of_atoms": 0.333, "formation_energy_eV_per_atom": -1.645, "structure_is_by_analogy": true}], "energy_above_that_mixture_meV_per_atom": -1}, "structure": {"cell": {"a": 7.915, "b": 13.608, "c": 7.808, "beta": 109.57}, "sites": [["Na", "2a", 0, 0, 0], ["Na", "4g", 0, 0.3349, 0], ["La", "2d", 0, 0.5, 0.5], ["Pu", "4h", 0, 0.1669, 0.5], ["Te", "4i", 0.2409, 0, 0.7415], ["Te", "8j", 0.2496, 0.3302, 0.7416]], "relaxed_in": "r²SCAN+rVV10", "before_relaxation": {"source": "a calculated one from the Alexandria database", "space_group": "C2/m", "cell": {"a": 7.885, "b": 13.657, "c": 7.932, "beta": 109.38}, "sites": [["Na", "2a", 0, 0, 0], ["Na", "4g", 0, 0.3354, 0], ["La", "2d", 0, 0.5, 0.5], ["Pu", "4h", 0, 0.1669, 0.5], ["Te", "4i", 0.2373, 0, 0.737], ["Te", "8j", 0.2499, 0.3291, 0.7364]]}}, "notes_on_the_results": {"notes": ["Another state ties with parallel spins, which are shown by convention.", "Through its 6 Te, each Na shares edges with 6 Na, 2 La and 4 Pu, and corners with 2 La and 4 Pu. Through its 6 Te, La shares edges with 6 Na and 6 Pu, and corners with 6 Na. Through its 6 Te, Pu shares edges with 6 Na, 3 La and 3 Pu, and corners with 6 Na.", "The magnetic order is undecided, since the lowest states are too close to rank with confidence.", "The gap depends on the order: in r²SCAN+rVV10 and on the same k-points, another state, with opposed spins and no net moment, has a gap that is 0.08 eV wider.", "The band gap is direct, at Γ. Both edges of the gap belong to the majority spin.", "Spin–orbit coupling changes the gap by at most a third, and on average narrows the direct gaps by under a third of the least one, so the bands are taken not to be inverted by it.", "In r²SCAN+rVV10, a gap as narrow as this crystal's is often half the real one, or less."]}, "run_times": {"relaxation_and_ground_state": ["The learned potential PET-OMat, first guess at the structure, which DFT may not use (12 atoms): 13 s on 4 vCPUs (AMD EPYC).", "r²SCAN+rVV10 single point, 3 runs (12 atoms, spin-polarised): from 2.4 min to 2.9 min (both of those: 36 k-points, light settings) on 4 vCPUs (Intel Xeon), summing to 8.2 min.", "r²SCAN+rVV10 single point, 16 runs (spin-polarised): from 44 s (12 atoms, 48 k-points, light settings) to 5.9 min (24 atoms, 48 k-points) on 16 vCPUs, summing to 33 min.", "r²SCAN+rVV10 relaxation, 2 runs (spin-polarised): 5.5 min (12 atoms, 60 k-points, 6 steps) and 9.2 min (24 atoms, 32 k-points, 4 steps) on 16 vCPUs (Intel Xeon).", "r²SCAN+rVV10 single point with band energies, 3 runs (12 atoms, spin-polarised): from 78 s (36 k-points, bands at 14 k-points) to 2.2 min (96 k-points, bands at 94 k-points) on 16 vCPUs (Intel Xeon), summing to 5.5 min.", "r²SCAN+rVV10+SOC single point with band energies, 2 runs (12 atoms, 36 k-points): 13 min (with a search for the band edges over many further k-points) and 20 min (bands at 14 k-points) on 16 vCPUs (Intel Xeon).", "Together these used 23 vCPU-hours."]}}